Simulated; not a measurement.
{"formula": "FeSe2", "space_group": "Pnnm", "property": "sound speeds, the Debye temperature, and rough estimates of the thermal conductivity", "method": {"name": "Christoffel's equation for sound, starting from the crystal as relaxed in revPBE+D3", "program": "dft", "run_in": "revPBE+D3", "by_quantity": ["Debye temperature, longitudinal speed of sound, transverse speed of sound: revPBE+D3, from the elastic constants"], "in_general": "The elastic constants, from strained cells in the ground state's own method, give the speeds and the Debye temperature. Cahill's model gives the conductivity of a glass, and Slack's formula a rough one for the crystal, with no scattering calculated and the anharmonicity guessed from Poisson's ratio. In our test on 51 measured crystals, with r²SCAN's elastic constants, Slack's was typically off by a factor of 2.6, either way. The ground state's own program gives the stresses. Our own scripts fit the elastic constants to them, and apply the published formulas."}, "values": {"longitudinal_sound_speed_of_a_polycrystal_in_km/s": 6.06, "shear_sound_speed_of_a_polycrystal_in_km/s": 3.73, "Debye_mean_of_the_sound_speeds_in_km/s": 4.1, "highest_sound_speed_in_any_direction_in_km/s": 6.65, "lowest_sound_speed_in_any_direction_in_km/s": 3.19, "acoustic_impedance_of_a_polycrystal_in_MRayl": 45.2, "Debye_temperature_from_the_elastic_constants_in_K": 485, "least_lattice_thermal_conductivity_at_300_K_by_Cahill's_model_in_W/(m_K)": 1.03, "lattice_thermal_conductivity_at_300_K_by_Slack's_formula_in_W/(m_K)": 42.9}, "structure": {"cell": {"a": 4.719, "b": 5.694, "c": 3.54}, "sites": [["Fe", "2a", 0, 0, 0], ["Se", "4g", 0.2163, 0.3675, 0]], "relaxed_in": "revPBE+D3", "starting_structure": "a measured one from the Crystallography Open Database"}, "notes_on_the_results": {"notes": ["Sound, from the elastic constants by the DFT code's revPBE+D3: in a polycrystal 6.06 km/s lengthwise and 3.73 in shear, from a bulk modulus of 135 GPa, a shear modulus of 104 GPa and a density of 7.46 g/cm³. Its acoustic impedance is 45.2 MRayl.", "The three waves' speeds in km/s are 5.69, 4.20 and 3.96 along a; 6.65, 4.20 and 3.21 along b; 5.89, 3.96 and 3.21 along c. Over all directions they range from 3.19 to 6.65.", "Debye temperature: 485 K, from a mean speed of 4.10 km/s, which is over the single crystal's directions and weights the slowest waves most.", "Cahill's model gives 1.03 W/(m K) at 300 K for the conductivity that its lattice would have as a glass, which is roughly the least that it could have.", "Slack's formula gives 43 W/(m K) at 300 K, for 6 atoms in the primitive cell and a Grüneisen parameter of 1.26, which is only guessed from Poisson's ratio, 0.19. No scattering of phonons was calculated."]}, "run_times": {"this_calculation": ["revPBE+D3 relaxation in a fixed cell for the elastic constants, 6 runs (6 atoms, 3,192 k-points, 3 steps): 32 s to 1.8 min each on 16 vCPUs, summing to 5.8 min."]}}